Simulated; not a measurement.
{"formula": "Rb2AuSbS4", "space_group": "Pbcm", "property": "relaxed structure and formation energy", "method": {"name": "r²SCAN+rVV10", "program": "dft"}, "notes": ["A learned potential took the relaxation's first steps, and DFT finished it. No distortion of lower symmetry was looked for, except any that an order of spins or orbitals brings, so the crystal may be unstable against one.", "The values with spin–orbit coupling rest on a further run, with no atom moved. All the others leave it out.", "The hull is built from a list of measured and predicted phases of these elements, in the same method. Most of those were relaxed by a learned potential and then loosely by DFT, which in a few left the potential's cell as it was.", "In our tests the cohesive energies of 22 transition metals missed by 0.4 eV per atom on average, and a compound carries its elements' errors in proportion.", "A label such as Rb1 counts that element's sites, in the structure's order.", "The formation energy is relative to bcc Rb, fcc Au, rhombohedral Sb and orthorhombic S₈.", "Our list of phases has no other structure of this formula, so none was compared.", "The gap in r²SCAN+rVV10 is typically 20 to 30% too narrow, by our tests."], "structure": {"cell": {"a": 6.699, "b": 20.055, "c": 7.159}, "sites": [["Rb", "4d", 0.0959, 0.17, 0.25], ["Rb", "4d", 0.3014, 0.488, 0.25], ["Au", "4c", 0.6019, 0.25, 0], ["Sb", "4d", 0.2058, 0.8902, 0.25], ["S", "4d", 0.0997, 0.3373, 0.25], ["S", "4d", 0.1962, 0.0058, 0.25], ["S", "8e", 0.3957, 0.636, 0.0214]], "relaxed_in": "r²SCAN+rVV10", "before_relaxation": {"source": "a calculated one from the Materials Project", "space_group": "Pbcm", "cell": {"a": 7.031, "b": 20.516, "c": 7.401}, "sites": [["Rb", "4d", 0.0997, 0.1709, 0.25], ["Rb", "4d", 0.2959, 0.4879, 0.25], ["Au", "4c", 0.6097, 0.25, 0], ["Sb", "4d", 0.2079, 0.889, 0.25], ["S", "4d", 0.0898, 0.3391, 0.25], ["S", "4d", 0.2019, 0.0031, 0.25], ["S", "8e", 0.3888, 0.6375, 0.0168]]}}, "values": {"formation_energy_eV_per_atom": -0.775, "energy_above_hull_meV_per_atom": 10, "cohesive_energy_eV_per_atom": 3.35, "band_gap_eV": 1.74, "gap_is_direct": false, "least_direct_gap_eV": 1.79, "density_g_per_cm3": 4.27, "volume_Å3_per_atom": 30.06, "magnetic_order": "none", "formation_energy_with_spin_orbit_eV_per_atom": -0.768, "band_gap_with_spin_orbit_eV": 1.7, "least_direct_gap_with_spin_orbit_eV": 1.76, "dimensions_of_bonding": 3, "is_polar": false, "nearest_neighbours_Å": {"Au–S": 2.29, "Sb–S": 2.31, "Rb–S": 3.31}, "neighbours": {"Rb1": "8 S at 3.35 to 3.84 Å [distorted RbS₈ hexagonal bipyramid]", "Rb2": "9 S at 3.31 to 3.75 Å", "Au": "2 S at 2.29 Å (179° apart)", "Sb": "4 S (1 at 2.31, 1 at 2.32 and 2 at 2.38 Å) [SbS₄ tetrahedron, angles 104 to 116°]", "S1": "1 Sb at 2.31 Å and 4 Rb (1 at 3.31, 1 at 3.35 and 2 at 3.58 Å)", "S2": "1 Sb at 2.32 Å and 5 Rb at 3.35 to 3.65 Å", "S3": "1 Au at 2.29 Å, 1 Sb at 2.38 Å (Au–S–Sb 100°) and 4 Rb at 3.45 to 3.84 Å"}, "shortest_distances_of_other_pairs_Å": {"Au–Sb": 3.57, "Au–Au": 3.58, "Rb–Sb": 3.84}, "lowest_mixture_of_other_formulas": [{"formula": "RbAuS2", "space_group": "P4/mbm", "share_of_atoms": 0.5, "formation_energy_eV_per_atom": -0.698, "structure_is_from": "OQMD"}, {"formula": "RbSbS2", "space_group": "P-1", "share_of_atoms": 0.5, "formation_energy_eV_per_atom": -0.873, "structure_is_from": "the Materials Project"}], "energy_above_that_mixture_meV_per_atom": 10}, "notes_on_the_results": {"notes": ["The relaxed crystal is itself among the listed phases, one from the Materials Project, and the Materials Project or the COD lists a sample in its space group.", "No moments survive from a start with parallel spins.", "The band gap is indirect, from Γ to the zone-boundary point k = (0.5, 0, 0). The least direct gap lies at the zone-boundary point k = (0.5, 0, 0). Here k is in the reciprocal axes of the conventional cell."], "on_the_method": {"known_error": "On compounds with a large volume per atom in our tests, it missed measured formation enthalpies by 0.06 eV per atom and volumes by 1.7% on average. Its competing phases and elements may have used any of our builds. Put on one zero, their energies agreed within 0.13 meV per atom in nine of ten, but about one magnetic run in fifty ended in another state."}}, "run_times": {"relaxation_and_ground_state": ["The learned potential PET-MAD, first guess at the structure, which DFT may not use (32 atoms): 11 s on 4 vCPUs (Intel Xeon).", "r²SCAN+rVV10 single point, 2 runs (32 atoms): 18 s (12 k-points, spin-polarised) and 22 s (50 k-points) on 16 vCPUs (AMD EPYC).", "r²SCAN+rVV10 single point (32 atoms, 9 k-points): 21 s on 4 vCPUs (AMD EPYC).", "r²SCAN+rVV10 relaxation (32 atoms, 12 k-points, 6 steps): 28 s on 16 vCPUs (AMD EPYC).", "r²SCAN+rVV10 single point with band energies, 2 runs (32 atoms, 12 k-points): 17 s (bands at 14 k-points) and 27 s (bands at 34 k-points) on 16 vCPUs (AMD EPYC).", "r²SCAN+rVV10+SOC single point with band energies (32 atoms, 9 k-points, bands at 12 k-points): 39 s on 16 vCPUs (AMD EPYC).", "Together these used 42 vCPU-minutes."]}}